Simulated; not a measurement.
{"material": "amorphous Hf₈₆Al₁₄ oxide", "family": "amorphous high-κ oxides", "design": {"base": "Hf", "second": "Al", "second_percent": 14, "third": null, "third_percent": 0, "fourth": null, "fourth_percent": 0, "nitrogen": 0}, "nominal_atomic_percent": {"Al": 4.78, "Hf": 29.35, "O": 65.87}, "method": "One cell of this glass, which learned potentials quenched from the melt and DFT then relaxed. One cell's values scatter about the glass's. Springs kept the hot anions from pairing. So fast a quench leaves more disorder than a real glass has, and the composition may really crystallise or unmix. VASP then calculated the cells in r²SCAN+rVV10 at one k-point, without spin. A cell counts as relaxed if no force is over 0.15 eV/Å. A learned potential proposes how the ions follow a strain or a field, and directions in which it slides are pinned. That can leave one cell's modulus a fifth too high. The moduli are Voigt's averages, an upper bound. Neighbours are counted within 1.32 times the cation's usual distance to its three nearest anions, and their means are over the cations. The mean bond length averages each kind of bond's median. The formation energy is from the elements' crystals and molecules, whose runs had their own cutoff and k-meshes, with no correction. The electrons' responses are plain r²SCAN's. The spectrum is of independent electrons on a finer mesh, with the empty bands raised by HSE06's shift. Tauc's line is fitted where α is 30,000 to 200,000 per cm, and no gap is given where it ends well below the cells' lowest transitions. The index is at 633 nm, from ε∞ in a finite field, with that spectrum's dispersion.", "check_against_measurements": {"summary": "Against measurements on dense films and bulk glasses of oxides and oxynitrides, this method's mean error, and its root-mean-square error in a change, were: density 1% low and 5% (45 cases); Young's modulus 18% low and 21% (29 cases); index 1% high and 3% (34 cases); dielectric constant κ 3% low and 37% (76 cases); Tauc gap 13% low and 23% (31 cases, and 1 with no value). Over amorphous materials of all sorts, they were 1% high and 2% for 50 bond lengths, and 1% high and 13% for 53 coordination numbers. No formation energy or thermal conductivity was compared.", "properties": {"density": {"bar": "met", "least_change_taken_as_resolved": "12%"}, "Young's modulus": {"bar": "missed, with an error in a change of 21% (23% among films), against a bar of 11% and 64% for predicting no change", "least_change_taken_as_resolved": "26%"}, "refractive index": {"bar": "missed, with an error in a change of 4.1% among films, against a bar of 3.5% and 19% for predicting no change", "least_change_taken_as_resolved": "7%"}, "dielectric constant κ": {"bar": "missed, with an error in a change of 37% (45% among films), against a bar of 15% and 90% for predicting no change", "least_change_taken_as_resolved": "57%"}, "Tauc gap": {"bar": "missed, with an error in a change of 23%, against a bar of 9% and 39% for predicting no change", "least_change_taken_as_resolved": "26%"}, "mean bond length": {"bar": "missed, with an error in a change of 2.7% among films, against a bar of 2% and 22% for predicting no change", "least_change_taken_as_resolved": "4%"}, "mean coordination number": {"bar": "missed, with an error in a change of 13% (15% among films), against a bar of 10% and 69% for predicting no change", "least_change_taken_as_resolved": "17%"}}}, "atoms_in_the_cell": {"Al": 4, "Hf": 29, "O": 64}, "density_g_per_cm3": 9.051, "youngs_modulus_gpa": 146.739, "mean_coordination": 6.303, "mean_bond_length_angstrom": 2.086, "formation_energy_ev_per_atom": -3.681, "static_dielectric_constant": 20.372, "refractive_index": 2.068, "tauc_gap_ev": 5.519, "bulk_modulus_gpa": 140.072, "shear_modulus_gpa": 55.356, "electronic_dielectric_constant": 4.16, "hse06_gap_between_levels_at_gamma_ev": 5.507, "failures": [], "structure_from_the_learned_potential": {"cubic_cell_side_angstrom": 10.53, "positions_angstrom": {"Al": [[1.552, 9.223, 9.664], [2.53, 1.778, 4.352], [8.535, 4.455, 5.489], [8.794, 9.997, 1.464]], "Hf": [[10.459, 2.289, 6.26], [1.542, 9.245, 2.238], [1.96, 9.408, 6.063], [4.887, 3.757, 4.573], [1.048, 1.943, 1.773], [4.56, 5.36, 9.4], [5.601, 0.457, 3.048], [9.672, 6.831, 1.091], [6.431, 9.285, 5.729], [2.164, 5.769, 1.475], [4.706, 8.021, 0.961], [9.923, 8.086, 4.314], [1.285, 4.218, 9.204], [4.466, 3.494, 1.487], [6.998, 1.668, 6.73], [9.922, 1.286, 9.688], [3.386, 2.305, 7.203], [9.782, 6.38, 7.85], [9.473, 9.83, 7.108], [3.695, 0.565, 0.169], [2.7, 5.865, 6.47], [4.378, 7.374, 4.053], [7.83, 4.503, 9.82], [6.81, 1.143, 10.211], [6.223, 6.131, 6.631], [0.488, 4.571, 3.957], [7.507, 8.419, 9.47], [4.476, 8.67, 8.326], [7.281, 5.56, 2.961]], "O": [[8.375, 10.381, 10.039], [3.605, 4.875, 2.723], [8.377, 5.992, 6.484], [6.766, 4.74, 5.077], [3.391, 9.076, 10.098], [5.795, 7.257, 9.943], [2.355, 8.845, 7.982], [2.792, 0.816, 5.838], [1.736, 0.045, 0.546], [1.327, 2.69, 7.646], [9.891, 0.914, 1.263], [9.25, 1.42, 7.739], [4.806, 9.836, 6.842], [1.339, 8.797, 4.198], [5.382, 1.644, 1.0], [0.762, 2.466, 4.25], [8.224, 5.245, 1.212], [1.598, 5.896, 4.875], [4.411, 9.904, 1.744], [0.733, 2.608, 10.319], [2.945, 3.39, 5.315], [5.004, 9.31, 4.095], [6.529, 0.678, 4.901], [6.367, 2.048, 8.568], [5.245, 2.68, 6.264], [5.807, 9.82, 9.751], [0.312, 10.225, 8.833], [3.344, 4.299, 7.981], [8.564, 6.455, 9.603], [0.157, 8.101, 6.346], [6.444, 4.99, 8.314], [8.609, 7.07, 3.145], [0.805, 8.189, 0.451], [5.672, 6.89, 2.401], [4.316, 6.66, 7.76], [6.026, 3.855, 2.828], [1.243, 5.917, 7.913], [3.615, 1.249, 8.849], [8.542, 9.13, 5.276], [7.466, 10.304, 7.255], [3.026, 4.318, 10.52], [3.047, 7.693, 2.388], [9.169, 8.283, 8.33], [6.522, 7.958, 7.539], [10.027, 9.223, 2.586], [1.171, 3.929, 2.166], [0.502, 6.437, 2.612], [8.309, 8.336, 0.819], [1.943, 0.576, 3.069], [3.516, 6.617, 0.143], [6.248, 7.372, 4.985], [7.26, 0.145, 2.002], [8.998, 4.609, 3.774], [8.409, 2.718, 5.808], [4.473, 5.61, 5.361], [3.208, 7.783, 5.687], [0.608, 5.575, 0.095], [0.313, 0.248, 5.973], [5.759, 4.308, 0.126], [10.316, 4.317, 5.932], [8.291, 2.566, 10.299], [2.975, 2.131, 1.204], [9.653, 4.42, 8.691], [4.235, 2.029, 3.531]]}}, "structure_relaxed_by_dft": {"cubic_cell_side_angstrom": 10.499, "positions_angstrom": {"Al": [[1.564, 9.175, 9.615], [2.505, 1.772, 4.336], [8.505, 4.456, 5.476], [8.776, 9.952, 1.457]], "Hf": [[10.409, 2.289, 6.251], [1.56, 9.228, 2.206], [1.958, 9.385, 6.033], [4.866, 3.743, 4.561], [1.012, 1.97, 1.79], [4.554, 5.348, 9.375], [5.574, 0.462, 3.039], [9.616, 6.795, 1.106], [6.437, 9.243, 5.674], [2.151, 5.788, 1.467], [4.709, 8.007, 0.947], [9.947, 8.021, 4.276], [1.285, 4.2, 9.194], [4.426, 3.491, 1.489], [6.97, 1.644, 6.735], [9.917, 1.257, 9.652], [3.37, 2.299, 7.175], [9.749, 6.323, 7.83], [9.451, 9.785, 7.063], [3.668, 0.576, 0.171], [2.691, 5.9, 6.495], [4.349, 7.314, 4.031], [7.793, 4.471, 9.809], [6.809, 1.119, 10.236], [6.191, 6.107, 6.615], [0.513, 4.579, 3.973], [7.495, 8.386, 9.417], [4.483, 8.677, 8.282], [7.249, 5.543, 2.969]], "O": [[8.376, 10.331, 9.994], [3.601, 4.906, 2.74], [8.332, 5.979, 6.465], [6.738, 4.721, 5.053], [3.39, 9.055, 10.066], [5.787, 7.228, 9.902], [2.37, 8.801, 7.948], [2.778, 0.819, 5.821], [1.702, 0.051, 0.513], [1.31, 2.676, 7.639], [9.851, 0.904, 1.266], [9.213, 1.401, 7.719], [4.827, 9.862, 6.809], [1.37, 8.79, 4.166], [5.346, 1.651, 1.012], [0.732, 2.464, 4.235], [8.19, 5.212, 1.216], [1.587, 5.944, 4.892], [4.366, 9.885, 1.742], [0.716, 2.614, 10.313], [2.908, 3.38, 5.28], [5.01, 9.268, 4.059], [6.535, 0.684, 4.868], [6.338, 2.004, 8.573], [5.219, 2.662, 6.253], [5.795, 9.781, 9.737], [0.322, 10.164, 8.773], [3.327, 4.293, 7.954], [8.537, 6.422, 9.579], [0.198, 8.098, 6.312], [6.424, 4.961, 8.288], [8.574, 7.058, 3.109], [0.838, 8.135, 0.452], [5.66, 6.862, 2.386], [4.311, 6.65, 7.746], [5.999, 3.835, 2.821], [1.241, 5.908, 7.927], [3.577, 1.238, 8.814], [8.528, 9.051, 5.246], [7.455, 10.248, 7.229], [3.019, 4.314, 0.001], [3.046, 7.673, 2.368], [9.141, 8.229, 8.272], [6.487, 7.941, 7.501], [10.01, 9.174, 2.561], [1.194, 3.951, 2.178], [0.497, 6.443, 2.639], [8.285, 8.307, 0.804], [1.924, 0.592, 3.051], [3.516, 6.606, 0.133], [6.217, 7.326, 4.958], [7.222, 0.145, 1.944], [8.992, 4.621, 3.774], [8.37, 2.737, 5.834], [4.442, 5.583, 5.368], [3.239, 7.79, 5.68], [0.59, 5.546, 0.117], [0.302, 0.265, 5.927], [5.744, 4.294, 0.137], [10.288, 4.337, 5.944], [8.279, 2.543, 10.263], [2.939, 2.136, 1.204], [9.623, 4.388, 8.67], [4.209, 2.018, 3.52]]}}, "run_times": ["melt and quench on the learned potential PET-MAD-S 1.6 (with VASP's single points, to correct its pressure), 3 runs (97 atoms): 2,963 to 7,247 s each on 4 vCPUs (AMD EPYC, Intel Xeon).", "r²SCAN+rVV10 relaxation in VASP, 6 runs (97 to 102 atoms): 261 to 486 s each on 16 vCPUs (AMD EPYC, Intel Xeon).", "r²SCAN response to a field in VASP, 4 runs (97 to 102 atoms): 1,093 to 2,448 s each on 16 vCPUs (AMD EPYC, Intel Xeon).", "r²SCAN+rVV10 force constants in VASP, 4 runs (97 to 102 atoms): 506 to 1,133 s each on 16 vCPUs (AMD EPYC).", "r²SCAN+rVV10 elastic constants in VASP, 5 runs (97 to 102 atoms): 752 to 1,964 s each on 16 vCPUs (AMD EPYC, Intel Xeon).", "HSE06 levels in VASP, 4 runs (97 to 102 atoms): 182 to 470 s each on 16 vCPUs (AMD EPYC, Intel Xeon).", "r²SCAN optical spectrum in VASP, 4 runs (97 to 102 atoms): 512 to 735 s each on 16 vCPUs (AMD EPYC, Intel Xeon).", "melt and quench on the learned potential PET-MAD-S 1.6, 3 runs (100 to 102 atoms): 5,685 to 9,677 s each on 4 vCPUs (AMD EPYC).", "r²SCAN+rVV10 elastic constants in VASP, with no result: 1,196 s on 16 vCPUs (AMD EPYC)."]}